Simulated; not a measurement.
{"formula": "Ba2LaAg2TaO8", "space_group": "P4/mmm", "property": "orbital make-up of the electronic states", "method": {"name": "r²SCAN, with Löwdin's projections of the states", "program": "our DFT code", "known_error": "In our tests on 61 crystals, our DFT code and VASP agreed within 0.05 eV on a centre and 1 point on a share nine times in ten, but another choice of orbitals often changes a share by 10 to 60% of itself, and typically moves a centre by 0.1 eV, or by 0.3 for an early metal's d and 0.7 for a metal's p."}, "notes": ["Our DFT code projects the states on free atoms' orbitals, made orthogonal by Löwdin's method, and our own script averages over energy, so counts and shares are approximate.", "A shell's centre is the mean energy of the middle 80% of its filled states, over all its element's atoms, and its marks are the means around their 10% and 90% points. Its count includes its share of the bonds, so a formally empty shell has one too.", "What a shell has below the lowest energy that is counted, as in the 2s bands of N, O and F, is left out, so its count can be short.", "Energies are from the Fermi level, and states are counted down to −12 eV, or −17 for Ba 5p. A shell may have gaps between its marks, so its centre is a mean and needn't be a level. Weight in a distant band can pull a mark far out, and the centre too.", "Densities of states are of both spins, and are converged to about 5%, except beside narrow peaks and in dips. Those at the Fermi level are averaged over about 0.1 eV, so beside a steep edge they take in its tail.", "The rest of the states lies in shells that aren't named, such as most elements' outer s, or in no orbital, as between the atoms. Most metals' empty p shells aren't projected on, so their neighbours' counts and shares take in part of that weight.", "The empty d shell of Ba is projected on for the shares, and not for the counts.", "The d shells of Ba and La are wide enough to take in part of the neighbours' states, so their weight in the filled states and at the Fermi level can be too high.", "The f shell of La is empty in the free atom, so its count is mixed in from other states, and its weight in the filled states and at the Fermi level depends much on the projection.", "These states are calculated without spin–orbit coupling, which would split Ba 5p and Ta 5d."], "caution": "The crystal's structure or ground state is in some doubt; see the notes after the results.", "values": {"filled_shells": {"Ag 4d": {"electrons_per_atom": 9.3, "centre_eV": -4.31, "lower_mark_eV": -6.3, "upper_mark_eV": -1.6}, "Ba 5p": {"electrons_per_atom": 5.9, "centre_eV": -12.56, "lower_mark_eV": -12.7, "upper_mark_eV": -12.1}, "La 5d": {"electrons_per_atom": 1.2, "centre_eV": -3.94, "lower_mark_eV": -6.0, "upper_mark_eV": -2.1}, "La 4f": {"electrons_per_atom": 0.2, "centre_eV": -2.62, "lower_mark_eV": -5.2, "upper_mark_eV": -1.3}, "Ta 5d": {"electrons_per_atom": 2.4, "centre_eV": -5.02, "lower_mark_eV": -6.4, "upper_mark_eV": -3.5}, "O 2p": {"electrons_per_atom": 5.0, "centre_eV": -3.5, "lower_mark_eV": -6.0, "upper_mark_eV": -1.7}}, "states_at_the_fermi_level_per_eV_per_atom": 0.11, "mean_states_per_eV_per_atom_in_ranges_from_the_fermi_level": {"−1.5 to 0 eV": 0.19, "−0.3 to 0 eV": 0.11, "0 to 0.3 eV": 0.088, "0 to 1.5 eV": 0.074}, "shares_at_the_fermi_level_percent": {"O 2p": 45, "Ag 4d": 42, "La 5d": 1, "La 4f": 1, "the rest": 12}, "states_at_the_fermi_level_per_eV_per_atom_of_its_element": {"Ag 4d": 0.31, "Ba 5d": 0.002, "La 5d": 0.015, "La 4f": 0.007, "Ta 5d": 0.002, "O 2p": 0.083}}, "structure": {"cell": {"a": 4.122, "c": 12.162}, "sites": [["Ag", "2g", 0, 0, 0.1348], ["Ba", "2h", 0.5, 0.5, 0.31], ["La", "1c", 0.5, 0.5, 0], ["Ta", "1b", 0, 0, 0.5], ["O", "2e", 0, 0.5, 0.5], ["O", "2g", 0, 0, 0.3413], ["O", "4i", 0, 0.5, 0.1265]], "relaxed_in": "r²SCAN", "starting_structure": "a calculated one from the Open Quantum Materials Database"}, "ground_state": {"method": "r²SCAN", "program": "our DFT code", "energy_above_hull_meV_per_atom": 32, "magnetic_order": "none"}, "notes_on_the_results": {"notes": ["Within 1.5 eV of the Fermi level the density of states, per eV and atom and averaged over about 0.1 eV, is highest (0.70) at the lower end of that range. Within 1.5 eV of the Fermi level it is lowest (0.063) at +0.75 eV.", "The remaining notes are on the crystal's structure and ground state.", "By the formula's charges, there are holes on its Ag or its anions, which r²SCAN may spread too far. So the real crystal may have moments or a gap, as most other salts with such holes do in our calculations."]}, "run_times": {"this_property": ["Our DFT code, r²SCAN single point with density of states, 2 runs (14 atoms, 243 k-points, 1,536-point k-mesh for the density of states): 21 to 22 s each on 16 vCPUs (AMD EPYC).", "Of these, the runs added for the analysis of the shells (methods run: r²SCAN) used 5.9 vCPU-minutes.", "Of these, the runs added for the analysis of the Fermi level (methods run: r²SCAN) used 5.6 vCPU-minutes.", "A calculation may also rest on runs that weren't added for it."]}}